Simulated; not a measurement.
{"formula": "NaCu3O2", "space_group": "Ibam", "property": "effective masses", "method": {"name": "r²SCAN without spin–orbit coupling or phonons, as the bare bands' conductivity masses, averaged over each edge's carriers at 300 K", "program": "The DFT code and BoltzTraP2 26.3.1"}, "notes": ["A carrier's mass is the harmonic mean over directions.", "The distance to the next band is the least at one k-point, among the states within 0.1 eV of the edge.", "Coordinates of k are in the reciprocal axes of the conventional cell.", "The remaining notes are on the crystal's structure and ground state.", "r²SCAN binds monovalent Cu in oxides too weakly against divalent Cu and the metal, by about 0.1 eV for each Cu atom in our test against measurement. So it makes Cu₂O unstable against CuO and Cu, though the real one is stable.", "r²SCAN puts Cu's and Ag's filled d levels too high, so such a compound's gap is typically 0.8 to 1.5 eV too narrow, and can close."], "caution": "Some of these results are doubtful; see the notes after them.", "structure": {"cell": {"a": 5.839, "b": 9.517, "c": 5.483}, "sites": [["Na", "4a", 0, 0, 0.25], ["Cu", "4d", 0.5, 0, 0], ["Cu", "8e", 0.25, 0.25, 0.25], ["O", "8j", 0.2436, 0.1194, 0]], "relaxed_in": "r²SCAN", "starting_structure": "a calculated one from the Materials Project"}, "values": {"electron_mass_mₑ": 1.4, "electron_masses_by_direction_mₑ": {"along c": 0.88, "along b": 1.9, "along a": 1.9}, "electron_density_of_states_mass_mₑ": 1.9, "effective_density_of_conduction_states_at_300_K_per_cm3": 6.5e+19, "conduction_bottom_at": "near k = (0, 0.13, 0)", "distance_to_the_next_conduction_band_eV": 0.3, "hole_mass_mₑ": 1.5, "hole_masses_by_direction_mₑ": {"along c": 0.84, "along a": 1.7, "along b": 5.2}, "hole_density_of_states_mass_mₑ": 2.7, "effective_density_of_valence_states_at_300_K_per_cm3": 1.1e+20, "valence_top_at": "near k = (0, 0.13, 0)", "distance_to_the_next_valence_band_eV": 0.0}, "ground_state": {"method": "r²SCAN", "program": "dft", "energy_above_hull_meV_per_atom": 61, "magnetic_order": "none"}, "notes_on_the_results": {"notes": ["The gap of these bands, 1.17 eV, is well under HSE06's with spin–orbit coupling, 2.28, so their edges may be other states than the real ones, or have other shapes.", "The remaining notes are on the crystal's structure and ground state.", "Learned potentials relaxed some other structures of this formula and put them higher, and DFT didn't calculate them, so one may still be lower."], "on_the_method": {"known_error": "These bands' gap is far from HSE06's, which our tests don't cover, and a light band's mass can then be off by a factor of two or more."}}, "run_times": {"this_property": ["r²SCAN single point with band energies, 3 runs (12 atoms, 72 k-points): from 13 s (bands at 1 k-point) to 15 s (bands at 65 k-points) on 4 vCPUs (Intel Xeon), summing to 43 s.", "r²SCAN single point with band energies, 4 runs (12 atoms, 72 k-points): from 7 s (bands at 320 k-points) to 23 s (bands at 216 k-points) on 16 vCPUs, summing to 50 s.", "BoltzTraP2, band interpolation and Boltzmann transport (12 atoms, 4 bands, 578 irreducible k-points): 32 s on 4 vCPUs (Intel Xeon).", "Together these used 18 vCPU-minutes."]}}